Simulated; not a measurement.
{"formula": "C6H6N4O3Pb", "space_group": "P2_1/c", "property": "spin–orbit splittings at the band edges", "method": {"name": "r²SCAN with spin–orbit coupling", "program": "dft", "known_error": "In our tests on 11 semiconductors with no atom heavier than tellurium, r²SCAN's split-off energies were typically 5% under the measured ones (in Carrier and Wei, arXiv:cond-mat/0403409), while its gaps are usually too narrow, and its spin splittings have had only one test against measurement (Sakano et al., arXiv:1205.3005)."}, "notes": ["The bands, and so the gap, were made self-consistent with spin–orbit coupling, with no atom moved.", "The crystal has an inversion, which with time reversal keeps every level twofold, so no band's spins are split.", "Coordinates of k are in the reciprocal axes of the conventional cell.", "The remaining notes are on the crystal's structure and ground state.", "r²SCAN makes azides too stable beside N₂. So an azide can seem stable though the real one would release energy by giving off N₂.", "The gap in r²SCAN+rVV10 is typically 20 to 30% too narrow, by our tests."], "values": {"r²SCAN_gap_without_the_coupling_eV": 2.35, "r²SCAN_gap_with_the_coupling_eV": 2.32, "valence_top_at": "zone-boundary point k = (0.5, 0, 0)", "conduction_bottom_at": "near k = (0.17, 0, 0.17)", "valence_spin_splitting_meV": 0, "valence_spin_splitting_coefficient_α_eV_Å": 0, "conduction_spin_splitting_meV": 0, "conduction_spin_splitting_coefficient_α_eV_Å": 0}, "structure": {"cell": {"a": 10.649, "b": 12.769, "c": 6.199, "beta": 105.76}, "sites": [["Pb", "4e", 0.045, 0.1213, 0.259], ["C", "4e", 0.2725, 0.2247, 0.7441], ["C", "4e", 0.3666, 0.6702, 0.5509], ["C", "4e", 0.4013, 0.1688, 0.796], ["C", "4e", 0.4117, 0.0664, 0.7264], ["C", "4e", 0.465, 0.522, 0.7306], ["C", "4e", 0.4853, 0.7213, 0.5913], ["O", "4e", 0.1265, 0.0183, 0.9578], ["O", "4e", 0.168, 0.1718, 0.6827], ["O", "4e", 0.2756, 0.1774, 0.2646], ["N", "4e", 0.0852, 0.6985, 0.659], ["N", "4e", 0.1019, 0.6342, 0.7996], ["N", "4e", 0.1182, 0.5698, 0.94], ["N", "4e", 0.3563, 0.5726, 0.6222], ["H", "4e", 0.1446, 0.0709, 0.8535], ["H", "4e", 0.2149, 0.5145, 0.5308], ["H", "4e", 0.2764, 0.7081, 0.4609], ["H", "4e", 0.3258, 0.0227, 0.6377], ["H", "4e", 0.4503, 0.0574, 0.2806], ["H", "4e", 0.4899, 0.6986, 0.0378]], "relaxed_in": "r²SCAN+rVV10", "starting_structure": "a measured one from the Crystallography Open Database"}, "ground_state": {"method": "r²SCAN+rVV10", "program": "dft", "energy_above_hull_meV_per_atom": 230, "magnetic_order": "none"}, "notes_on_the_results": {"notes": ["Without the coupling, neither edge is a threefold level that lies clear of the other bands, so no split-off energy is given.", "The remaining notes are on the crystal's structure and ground state.", "Its volume ends 5% smaller than in the measured structure from which it began. The calculation leaves out thermal and zero-point expansion."]}, "run_times": {"this_property": ["r²SCAN single point, 2 runs (80 atoms): 9 s (12 k-points) and 31 s (48 k-points) on 16 vCPUs (Intel Xeon).", "r²SCAN single point with band energies, 3 runs (80 atoms, 12 k-points): from 12 s (bands at 10 k-points) to 37 s (bands at 49 k-points) on 16 vCPUs (Intel Xeon), summing to 80 s.", "r²SCAN+SOC single point with band energies (80 atoms, 12 k-points, with a search for the band edges over many further k-points): 65 s on 16 vCPUs (Intel Xeon).", "Together these used 49 vCPU-minutes."]}}